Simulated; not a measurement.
{"material": "amorphous Ni₈₂B₆P₆Si₆", "nominal_atomic_percent": {"B": 6.0, "Ni": 82.0, "P": 6.0, "Si": 6.0}, "how_its_cells_were_made": "The learned potential PET-MAD-S 1.6 cooled 6 melts of about 100 atoms (starting temperature 2400 to 2600 K) at 67 to 71 K/ps, with its pressure corrected to DFT's, to 45% of their starting temperature, and then to 300 K in a few ps. VASP, in r²SCAN at one k-point, with collinear spin from a ferromagnetic start, then relaxed each glass's atoms and volume at 0 K. So fast a quench leaves more disorder than a real glass has, and the composition may really crystallise or unmix.", "cell": "Number 4 of 6. One cell's values scatter about the glass's.", "atoms_in_the_cell": {"B": 6, "Ni": 82, "P": 6, "Si": 6}, "structure": {"method": "A learned potential's quench, relaxed in r²SCAN by VASP.", "cubic_cell_side_angstrom": 10.133, "positions_angstrom": {"B": [[7.35, 2.29, 4.1], [9.08, 0.02, 8.73], [7.34, 1.02, 0.81], [4.32, 1.31, 4.68], [3.43, 5.7, 10.02], [3.24, 2.55, 0.91]], "Ni": [[8.8, 3.64, 4.05], [5.68, 9.92, 0.96], [3.87, 8.41, 0.29], [6.49, 1.44, 2.51], [2.74, 3.0, 4.55], [4.72, 7.68, 3.8], [4.7, 9.98, 3.13], [4.88, 1.75, 0.26], [2.5, 1.61, 9.34], [8.83, 6.18, 4.01], [9.0, 2.73, 1.68], [6.37, 6.12, 3.27], [2.63, 4.05, 2.24], [8.19, 7.24, 1.96], [2.92, 7.26, 5.81], [1.38, 2.18, 1.38], [5.63, 1.7, 6.95], [2.85, 8.45, 2.72], [5.08, 6.51, 9.58], [8.04, 5.08, 7.64], [4.06, 7.94, 7.9], [0.55, 2.13, 3.49], [6.34, 0.72, 4.83], [0.25, 8.64, 8.77], [3.91, 9.53, 5.4], [7.61, 3.0, 5.96], [1.18, 0.95, 5.6], [2.46, 4.03, 9.82], [6.2, 4.67, 9.13], [9.93, 9.36, 6.42], [7.14, 2.84, 8.27], [8.87, 1.13, 4.75], [8.74, 7.2, 6.23], [5.81, 4.27, 6.94], [0.48, 4.45, 1.15], [7.54, 6.84, 9.6], [6.02, 7.71, 1.34], [8.7, 0.51, 2.34], [6.83, 2.96, 0.55], [2.64, 0.73, 3.78], [8.19, 0.92, 7.15], [6.88, 7.71, 4.95], [1.99, 5.02, 5.91], [8.63, 4.38, 9.86], [3.04, 0.38, 1.3], [4.59, 5.5, 5.27], [3.32, 1.41, 6.55], [5.37, 3.02, 4.8], [4.36, 3.06, 8.53], [5.98, 9.37, 6.86], [2.16, 9.36, 7.15], [9.93, 6.65, 0.31], [6.65, 0.6, 8.99], [2.73, 6.13, 3.66], [9.44, 3.08, 7.56], [1.8, 3.12, 7.49], [2.04, 6.15, 1.2], [9.68, 4.99, 5.98], [6.88, 9.11, 3.01], [1.48, 8.43, 0.83], [0.58, 7.18, 2.75], [0.34, 0.34, 0.25], [8.06, 9.31, 0.26], [0.62, 5.08, 8.5], [4.26, 6.32, 1.77], [7.16, 5.28, 5.35], [6.67, 5.39, 1.11], [3.53, 5.42, 7.92], [4.62, 4.12, 0.8], [9.17, 8.71, 4.02], [8.01, 8.67, 8.0], [4.29, 0.17, 8.53], [6.3, 6.75, 7.41], [0.91, 7.1, 6.97], [6.7, 3.75, 2.85], [0.86, 10.01, 2.7], [2.16, 7.01, 9.1], [0.78, 4.69, 3.63], [1.47, 8.76, 4.72], [8.69, 1.73, 9.61], [0.54, 0.99, 7.98], [4.25, 2.26, 2.67]], "P": [[9.3, 6.73, 8.32], [7.9, 9.46, 5.67], [0.72, 6.62, 4.86], [9.63, 8.76, 1.65], [2.31, 9.55, 9.3], [4.98, 7.63, 5.95]], "Si": [[0.49, 3.06, 5.53], [4.59, 4.56, 3.21], [3.76, 3.65, 6.44], [0.46, 2.91, 9.53], [5.96, 8.57, 9.15], [8.67, 4.98, 2.1]]}}, "density": {"method": "The volume that VASP's r²SCAN gave after the learned potential's quench.", "known_error": "Against 31 measured amorphous metals it was 3% high on average, and its root-mean-square error in a change was 9%.", "g_per_cm3": 8.35}}